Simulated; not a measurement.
{"formula": "Ni2PdAl2", "space_group": "P4/mbm", "property": "optical response and colour of a metal", "method": {"name": "r²SCAN", "program": "dft", "known_error": "In our tests on 21 metals, its reflectance near 633 nm missed the measured one by 4 percentage points in the median, but by 19 to 28 in copper, TiN and AuAl₂, and in an earlier test by 38 in VN."}, "notes": ["The spectrum is that of independent particles, without local fields or spin–orbit coupling. The free electrons' damping isn't calculated, but taken as 0.1 eV. The transitions between bands are smeared by 0.1 eV, and their lifetimes, which would smooth peaks and dips, are left out.", "A reflectance is a flat surface's at normal incidence, and the colour is that of its mirror reflection in daylight. They and ε are means over polarisations. The film is free-standing and has that mean ε, and the sunlight is AM1.5G. The sphere is far smaller than the wavelength, and a value for a range is a mean over photon energy.", "The lowest plasmon is taken as the first energy at which ε₁ rises through zero with an ε₂ under 2, or under 5 if that zero is sharp. The strongest peak of energy loss can lie far higher. Over 8 eV ε₁ often grazes zero, so the plasmon can be many eV wide, and another zero could have counted. Its energy hasn't been tested against measurement."], "values": {"unscreened_plasma_energy_of_free_electrons_eV": 5.32, "least_unscreened_plasma_energy_over_polarisations_eV": 4.83, "polarisation_of_plasmon_and_onset": "along c", "lowest_plasmon_eV": 16.65, "interband_onset_eV": null, "reflectance_percent": {"450 nm": 51, "550 nm": 50, "633 nm": 56, "650 nm": 58}, "permittivity_at_633_nm": {"ε1": -4.6, "ε2": 14}, "interband_ε2": {"0.5 eV": 29, "0.75 eV": 35, "1 eV": 30, "1.25 eV": 22, "1.5 eV": 20, "2 eV": 14, "3 eV": 11, "5 eV": 8.7}, "plasmonic_quality_−ε1/ε2_at_633_nm": 0.32, "colour_CIELAB": {"L*": 77, "a*": 3, "b*": 1, "C*": 3}, "sunlight_absorbed_by_an_opaque_piece_percent": 39, "daylight_through_a_10_nm_film_percent": 30, "width_of_hyperbolic_range_eV": 0.0, "absorption_of_a_small_sphere_in_water_um2_per_um3": {"400 to 700 nm": 20, "700 to 1350 nm": 5.8}, "mean_interband_ε2_from_800_to_2500_nm": 27}, "structure": {"cell": {"a": 6.858, "c": 2.679}, "sites": [["Ni", "4g", 0.126, 0.626, 0], ["Pd", "2a", 0, 0, 0], ["Al", "4h", 0.329, 0.829, 0.5]], "relaxed_in": "r²SCAN", "starting_structure": "a calculated one from the Alexandria database"}, "ground_state": {"method": "r²SCAN", "program": "dft", "energy_above_hull_meV_per_atom": 102, "magnetic_order": "none"}, "notes_on_the_results": {"notes": ["The free electrons' plasma energy is 5.32 eV (4.8 across c and 6.2 along c). The plasmon is given for light polarised along c, where the crystal conducts best. That polarisation's ε₁ first rises through zero at 3.39 eV, but with an ε₂ of 7.2 that is too damped to count as a plasmon. The lowest zero that is sharp, or has little loss, is the plasmon at 16.65 eV.", "Up to 8 eV, the mean ε₂ of the transitions between bands has a local peak of 8.7 at 5.0 eV. For light polarised along c, the ε₂ of the transitions between bands is already over 1 at 0.3 eV, the lowest energy that is looked at, so no onset is given. A clear window, in which it stays under 1 just above the plasmon, is looked for only where the plasmon lies under 5 eV.", "At 633 nm, by axis, ε is −2.6 + 15i across c and −8.6 + 13i along c. Depending on the polarisation, it reflects 53% across c and 63% along c, a contrast of 10 points.", "Between 0.5 and 5 eV, a small sphere of it in water absorbs with its most prominent peak at 3.80 eV, where its cross-section for each volume is 46 μm² per μm³ and ε is −0.61 + 7.6i for the polarisation that absorbs most. The sphere's plasmon needs ε₁ near −3.5 and a small ε₂.", "From 6.46 eV to 7.18 eV, ε₁ is negative for one polarisation and positive for another, and that is the widest of several such stretches. But to count as hyperbolic it has to be larger in size than ε₂ in both, and no such range is 0.05 eV wide. Within that stretch it comes nearest at 6.56 eV, where ε is −1.2 + 6.2i across c and 0.34 + 5.0i along c."]}, "run_times": {"this_property": ["r²SCAN single point with independent-particle optics (10 atoms, 500 k-points, 133 bands, k·p interpolation between the k-points): 3.1 min on 4 vCPUs (Intel Xeon)."]}}